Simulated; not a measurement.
{"formula": "ScPO4", "space_group": "I4_1/amd", "property": "point defect", "of": {"defect": "interstitial Li"}, "method": {"name": "HSE06 supercell at one k-point, with the atoms held where r²SCAN left them after a search in PBEsol, and corrected for its size", "program": "VASP 6.6.1, with our DFT code for the band gap and the permittivities, and pydefect 0.10.1 for the correction"}, "notes": ["Charges from +1 to −1 were calculated, in a supercell of 96 atoms whose images lie 11.0 Å apart. There, at one mean-value k-point, away from Γ, VASP relaxed six defect structures with PBEsol, and then, with r²SCAN, the best at each charge that the defect held. A relaxation stops, often at its first step in the second functional, once it is predicted to gain under 4 meV more in the first or 8 meV in the second, and that gain is counted. One that runs out of steps may have up to 50 meV left. The size correction (after Kumagai and Oba) uses a static permittivity of 10.2 to 12.7 by axis.", "Only its likeliest places were calculated, so a lower one may have been missed. Only the nearest neighbours are listed, so longer bonds may be left out.", "The remaining notes are on the crystal's structure and ground state.", "The gap in r²SCAN is typically 20 to 30% too narrow, by our tests."], "caution": "Some of these results are doubtful; see the notes after them.", "values": {"host_band_gap_eV": 6.7, "stable_charges": [1, 0], "further_charges_may_be_stable": true, "transition_levels": [{"charges": "+1/0", "above_valence_band_eV": null, "below_conduction_band_eV": null}]}, "structure": {"origin_choice": 2, "cell": {"a": 6.591, "c": 5.793}, "sites": [["Sc", "4a", 0, 0.75, 0.125], ["P", "4b", 0, 0.25, 0.375], ["O", "16h", 0, 0.0698, 0.2065]], "relaxed_in": "r²SCAN", "starting_structure": "a measured one from the Crystallography Open Database"}, "ground_state": {"method": "r²SCAN", "program": "our DFT code", "energy_above_hull_meV_per_atom": 0, "magnetic_order": "none"}, "notes_on_the_results": {"notes": ["VASP then ran HSE06 on two of the defect's structures and on the perfect cell, with the atoms held. Those are the states that were stable in r²SCAN or might become so, and the hybrid hasn't tested any other charge. The valence-band top is the perfect cell's highest level, moved by r²SCAN's step from its k-point to the true top, and the gap of 6.7 eV is HSE06's by our DFT code.", "As the Fermi level rises through the gap, the defect's charge goes from +1 to 0. (+1/0) isn't settled: at a charge of 0, the study in r²SCAN, with self-interaction taken out, traps its electron, and the hybrid binds it less than that study does, and by under 0.6 eV if at all, on a structure from that study. It isn't known whether the defect can turn negative.", "Counting from the valence-band top, the study from r²SCAN's energies, in the same gap, has (+1/0) at 5.44 eV. That study's energy at a charge of 0 isn't plain r²SCAN's, whose self-interaction tends to spread a carrier. The trapped electron's energy is taken from its orbital, as calculated in the same structure without that carrier.", "At a charge of +1, it has 5 O at 1.83 to 2.14 Å.", "With self-interaction taken out, the study in r²SCAN traps an electron 1.26 eV from the conduction-band bottom, at a charge of 0. Methods can differ by half an eV or more on such a carrier, even on one structure.", "These further numbers aren't settled. A state at a charge of 0 isn't counted, since a carrier is bound less than in r²SCAN with its self-interaction taken out. If it is counted, then by HSE06's own states, at +1 and 0, (+1/0) lies 0.51 eV below the conduction-band bottom.", "No starting structure put a second electron into the first one's distortion, so a state with two may lie lower than any here, which would deepen its level or add one.", "HSE06 often makes so wide a gap too narrow, by a few tenths of an eV or, in the widest, by over 2 eV, so levels may lie further from one edge or both than is given, and one just inside the true gap may be missed."], "on_the_method": {"known_error": "This sort of defect wasn't checked systematically, but donors' levels deeper than 0.1 eV were 0.3 eV from measured ones on average, and anion vacancies' 0.5 eV."}}, "run_times": {"this_property": ["Our DFT code, r²SCAN single point (12 atoms, 72 k-points): 6 s on 4 vCPUs (Intel Xeon Platinum 8375C).", "Our DFT code, HSE06 single point with band energies (12 atoms, 45 k-points, bands at 3 k-points): 20 s on 16 vCPUs (AMD EPYC).", "Our DFT code, r²SCAN single point with band energies (12 atoms, 192 k-points, bands at 4 k-points): 6 s on 4 vCPUs (AMD EPYC).", "Our DFT code, r²SCAN DFPT Γ-point phonons, permittivity and Born charges with their ground state (12 atoms, 72 k-points, further k-points of its own for the field's response): 12 s on 16 vCPUs (Intel Xeon).", "pydefect, finite-size charge corrections, 15 runs: 2 to 5 s each on 4 vCPUs (AMD EPYC), summing to 50 s.", "Its runs, timed or not, include those on the perfect crystal, and the semilocal search for the defect's structures."]}}